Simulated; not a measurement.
{"formula": "Ba3P6O6N8", "space_group": "P-3", "property": "point defect", "of": {"defect": "interstitial N"}, "method": {"name": "HSE06 supercell at one k-point, with the atoms held where r²SCAN left them after a search in PBEsol, and corrected for its size", "program": "VASP 6.6.1, with our DFT code for the band gap and the permittivities, and pydefect 0.10.1 for the correction", "known_error": "This sort of defect wasn't checked systematically, but donors' levels deeper than 0.1 eV were 0.3 eV from measured ones on average, and anion vacancies' 0.5 eV; it binds localised holes less deeply than our study in r²SCAN, by up to 2 eV in the widest gaps."}, "notes": ["Charges from +3 to −3 were calculated, in a supercell of 69 atoms whose images lie 9.8 Å apart. There, at one mean-value k-point, away from Γ, VASP relaxed 36 defect structures with PBEsol, and then, with r²SCAN, the best at each charge that the defect held. A relaxation stops, often at its first step in the second functional, once it is predicted to gain under 4 meV more in the first or 8 meV in the second, and that gain is counted. One that runs out of steps may have up to 50 meV left. The size correction (after Kumagai and Oba) uses a static permittivity of 9.9 to 11.0 by axis.", "The search stops at a charge of +3, though the defect has more electrons to lose. So a level may be missing where the Fermi level is low.", "Each charge's spin was chosen at a k-point that splits degenerate levels, and in PBEsol unless another came close there, so a higher one may be the true one. Only its likeliest places were calculated, so a lower one may have been missed. Only the nearest neighbours are listed, so longer bonds may be left out.", "The remaining notes are on the crystal's structure and ground state.", "The gap in r²SCAN is typically 20 to 30% too narrow, by our tests."], "caution": "Some of these results are doubtful; see the notes after them.", "values": {"host_band_gap_eV": 6.03, "stable_charges": [3, 2, 1, -1, -3], "further_charges_may_be_stable": true, "transition_levels": [{"charges": "+3/+2", "above_valence_band_eV": 0.42, "below_conduction_band_eV": 5.6}, {"charges": "+2/+1", "above_valence_band_eV": 1.15, "below_conduction_band_eV": 4.88}, {"charges": "+1/-1", "above_valence_band_eV": 1.77, "below_conduction_band_eV": 4.25}, {"charges": "-1/-3", "above_valence_band_eV": 2.21, "below_conduction_band_eV": 3.82}]}, "structure": {"cell": {"a": 7.419, "c": 6.333}, "sites": [["Ba", "1a", 0, 0, 0], ["Ba", "2d", "1/3", "2/3", 0.1146], ["P", "6g", 0.1763, 0.4002, 0.6027], ["O", "6g", 0.0772, 0.3679, 0.8211], ["N", "2d", "1/3", "2/3", 0.5724], ["N", "6g", 0.0229, 0.3283, 0.4019]], "relaxed_in": "r²SCAN", "starting_structure": "a measured one from the Crystallography Open Database"}, "ground_state": {"method": "r²SCAN", "program": "our DFT code", "energy_above_hull_meV_per_atom": 0, "magnetic_order": "none"}, "notes_on_the_results": {"notes": ["VASP then ran HSE06 on eight of the defect's structures and on the perfect cell, with the atoms held. Those are the states that were stable in r²SCAN or might become so, and the hybrid hasn't tested any other charge. The valence-band top is the perfect cell's highest level, moved by r²SCAN's step from its k-point to the true top, and the gap of 6.0 eV is HSE06's by our DFT code.", "As the Fermi level rises through the gap, the defect's charge goes from +3 to +2, then +1, then −1, then −3. (+3/+2) lies 0.42 eV above the valence-band top and 5.60 eV below the conduction-band bottom. (+2/+1) lies 1.15 eV above the valence-band top and 4.88 eV below the conduction-band bottom. (+1/−1) lies 1.77 eV above the valence-band top and 4.25 eV below the conduction-band bottom. It takes more than one electron at once (negative U), and there the charge 0 lies 0.18 eV higher. (−1/−3) lies 2.21 eV above the valence-band top and 3.82 eV below the conduction-band bottom. It takes more than one electron at once (negative U), and there the charge −2 lies 0.42 eV higher.", "Counting from the valence-band top, the study from r²SCAN's energies, in the same gap, has (+3/+2) at 0.52 eV; (+2/+1) at 1.14 eV; (+1/−1) at 1.82 eV; (−1/−2) unsettled at 1.95 eV; (−2/−3) at 2.23 eV. That study's energy at a charge of −2 isn't plain r²SCAN's, whose self-interaction tends to spread a carrier. The trapped hole's energy is taken from its orbital, as calculated in the same structure without that carrier.", "At a charge of −3, it has 2 P at 1.61 Å, and 2 P atoms have moved 0.9 to 1.0 Å towards it. At a charge of −1, it has 1 N at 1.45 Å and 1 P at 1.60 Å, and one O atom has moved 1.2 Å away from it. At a charge of +1, it has 1 N at 1.23 Å. At a charge of +2, with one unpaired electron and 63% of the atoms' spin on one N, it has 1 N at 1.19 Å, and one P atom has moved 0.9 Å away from it. At a charge of +3, it has 1 N at 1.13 Å, and one P atom has moved 1.1 Å away from it.", "At a charge of +3, HSE06 leaves a force of 2.3 eV/Å, net of any in the perfect cell, on an atom, so that state might gain up to some tenths of an eV by relaxing. With self-interaction taken out, the study in r²SCAN traps a hole 2.23 eV from the valence-band top, at a charge of −2. Methods can differ by half an eV or more on such a carrier, even on one structure.", "HSE06 often makes so wide a gap too narrow, by a few tenths of an eV or, in the widest, by over 2 eV, so levels may lie further from one edge or both than is given, and one just inside the true gap may be missed."]}, "run_times": {"this_property": ["Our DFT code, r²SCAN single point (23 atoms, 36 k-points): 11 s on 4 vCPUs (AMD EPYC).", "Our DFT code, HSE06 single point with band energies (23 atoms, 18 k-points, bands at 2 k-points): 61 s on 16 vCPUs (AMD EPYC).", "Our DFT code, r²SCAN single point with band energies (23 atoms, 80 k-points, bands at 4 k-points): 15 s on 4 vCPUs (AMD EPYC).", "Our DFT code, r²SCAN DFPT Γ-point phonons, permittivity and Born charges with their ground state (23 atoms, 36 k-points, further k-points of its own for the field's response): 33 s on 16 vCPUs (AMD EPYC).", "pydefect, finite-size charge corrections, 53 runs: 2 to 5 s each on 4 vCPUs (AMD EPYC), summing to 2.6 min.", "Its runs, timed or not, include those on the perfect crystal, and the semilocal search for the defect's structures."]}}